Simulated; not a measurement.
{"film": "amorphous GeSe", "guest": "Rb", "charge": "+1", "method": "Plane-wave PAW DFT in our DFT code, at Γ, in fixed periodic cells with one added atom of the guest. Many starts were proposed by a learned potential, and r²SCAN found every structure here, with a cutoff of 330 eV, coarse grids and a held total spin. Energies are single points at those structures, with a free spin and the program's search for lower electronic states, in r²SCAN, r²SCAN+rVV10 and PBEsol at 570 eV, and in HSE06 and DD-PBE0 at 510 eV. (The cutoffs are smooth, and the program's warnings quote their upper ends, 10% higher.) Another method may prefer another site, spin or path than r²SCAN's. DD-PBE0 is PBE0 with 1/ε∞ of exact exchange, here 0.11. A full shell with a wide gap was tested for a magnetic state only in r²SCAN. There is no spin–orbit coupling, and no thermal or zero-point term. A cell's highest filled and lowest empty Kohn–Sham levels are given where they lie at the guest, shifted for its images, which can put them outside the gap.", "cells": "The film is modelled by 6 periodic cells, with no surface, which were chosen from 10 for a low energy and a wide gap. First a learned NEP potential quenched them from the melt at a median rate of about 0.5 K/ps under 0.3 GPa, and the learned PET-MAD-S 1.6 annealed those. r²SCAN, in an earlier build of our DFT code, then aged each by keeping whichever of over 100 local disturbances lowered it, and r²SCAN+rVV10 relaxed it to zero stress. This record uses 2 of them.", "check_against_measurements": "This film and charge haven't been checked. In the method's main check, which it missed, singly charged ions' barriers in SiO₂ and As₂Se₃ were about a quarter too low. Six looser comparisons were from 56% too low to 31% too high, and four disputed or doubtful measurements were missed by factors of 2 to 9.", "known_errors": "Cells' barriers scatter by a median 21% of their mean. A missed chain leaves a barrier too high, and a missed site too low. Searched twice as hard from another seed, 11 barriers under 2.8 eV moved by a mean of 7% (37% at worst). Higher ones are usually too high: 11 moved by a mean of 12% (39% at worst), mostly downwards. The RPA, at r²SCAN's structures, differed from 113 full shells' barriers by a mean of 4%, and VASP's r²SCAN from 14 barriers by 1%. In cells four times as large, 9 barriers at charge +1 moved by a mean of 1.4%, and 3 other saddles weren't found again. Real films have rarer and deeper traps, and other defects, than a few small cells do.", "film_alone": {"atoms_in_a_cell": {"Ge": 52, "Se": 52}, "density_g_per_cm3": 4.72, "r²SCAN_permittivity_at_Γ_as_a_median_of_three_cells": {"static": 15.19, "optical": 8.98}, "gap_at_Γ_eV": {"r²SCAN": 0.98, "r²SCAN+rVV10": 0.97, "PBEsol": 0.78, "HSE06": 1.33, "DD-PBE0": 1.3}}, "definitions": "A cell's barrier is the highest top on the lowest chain of hops found that takes the guest from its lowest site to a site at least 10 Å away, and counts from the lowest site. The search, in r²SCAN, pulled the guest from the low sites in many directions, ran elastic bands between some of them, converged the saddles that mattered, and relaxed to both sides of each. The other methods were run only at the first site and r²SCAN's one or two highest tops, so they can miss their own highest. It's that atom's own barrier, with no field and no other defect. The charge is the whole cell's, and the barrier has no correction for its images. The film's strain energy is that of its atoms as they stand, with the guest taken away, over the untouched film. Its lasting change compares the last site with the first, each emptied and relaxed. Two of the film's atoms count as bonded up to 0.33 Å over their covalent radii's sum, unless both are Si, Ge, B or P and they share two or more N, O or C neighbours. A bond is listed as broken or made only if their distance also changes by over 0.5 Å, and a metal's contacts with metals, Si or Ge aren't listed.", "this_charge's_mean_energy_over_the_stablest_at_mid-gap_eV": {"r²SCAN": 0.0, "HSE06": 0.0}, "mean_barrier_eV": {"r²SCAN": 1.54, "r²SCAN+rVV10": 1.54, "PBEsol": 1.31, "HSE06": 1.48, "DD-PBE0": 1.5}, "methods_spread_percent_of_r²SCAN's": 15, "methods_agree_on_the_cells'_order": true, "rates": {"about": "log₁₀ of the rate a second of such a move, from each method's mean barrier, with an assumed prefactor of 10¹³ a second, no field, and the film and the charge unchanged. An error of 0.2 eV is 1.5 powers of ten at 400 °C.", "100 °C": {"r²SCAN": -7.8, "r²SCAN+rVV10": -7.8, "PBEsol": -4.7, "HSE06": -7.0, "DD-PBE0": -7.3, "r²SCAN's_slowest_and_fastest_cells": [-7.9, -7.7]}, "400 °C": {"r²SCAN": 1.5, "r²SCAN+rVV10": 1.5, "PBEsol": 3.2, "HSE06": 1.9, "DD-PBE0": 1.8, "r²SCAN's_slowest_and_fastest_cells": [1.4, 1.5]}}, "by_cell": {"cell 1": {"search": "121 pulls and 4 bands met 29 sites and 11 converged saddles, in 6,156 force calls, of which the last 3,771 gained little or nothing.", "barrier_eV": {"r²SCAN": 1.54, "r²SCAN+rVV10": 1.54, "PBEsol": 1.18, "HSE06": 1.45, "DD-PBE0": 1.41}, "r²SCAN": {"lowest_site": {"film's_bonds_changed": "none", "neighbours_Å": "Se 3.55, Se 3.56, Se 3.60, Se 3.63, Se 3.74, Ge 3.82, Se 3.93, Ge 3.94", "guest's_Bader_charge_e": 0.84, "cell's_moment_μB": 0, "film's_strain_energy_eV": 0.09, "atoms_within_3.6_Å_of_the_guest_xyz": "Se 2.69 0.42 -2.27; Se 0.75 3.48 -0.17"}, "highest_top": {"distance_from_the_lowest_site_Å": 4.9, "film's_bonds_changed_since_then": {"made": {"Ge–Se": 1}}, "neighbours_Å": "Se 3.09, Se 3.12, Ge 3.14, Se 3.19, Ge 3.19, Ge 3.56, Se 3.69", "guest's_Bader_charge_e": 0.78, "cell's_moment_μB": 0, "film's_strain_energy_eV": 1.19, "atoms_within_3.6_Å_of_the_guest_xyz": "Se -2.38 1.32 1.48; Se -0.59 -2.91 -0.94; Ge 1.40 -2.25 1.69; Se 2.41 1.71 -1.18; Ge -1.78 2.60 -0.51; Ge 2.50 -0.35 -2.51"}, "hops": [{"top_eV": 1.54, "neighbours_at_the_top_Å": "Se 3.09, Se 3.12, Ge 3.14, Se 3.19, Ge 3.19, Ge 3.56, Se 3.69", "next_site_eV": 0.9, "neighbours_there_Å": "Se 3.09, Se 3.27, Se 3.33, Ge 3.36, Se 3.36, Ge 3.37, Se 3.42, Ge 3.58, Ge 3.70, Ge 3.86", "guest_moves_Å": 7.3, "film's_largest_move_Å": 1.1, "lesser_sites_passed": 3}, {"top_eV": 1.24, "neighbours_at_the_top_Å": "Se 3.01, Se 3.04, Se 3.10, Ge 3.40, Se 3.53, Ge 3.60, Se 3.72", "next_site_eV": 0.57, "neighbours_there_Å": "Se 3.15, Se 3.31, Se 3.36, Ge 3.38, Se 3.40, Se 3.41, Se 3.49, Ge 3.68", "guest_moves_Å": 4.3, "film's_largest_move_Å": 1.2, "lesser_sites_passed": 1}], "film's_bonds_changed_at_the_end": "none", "lasting_change_in_the_film_eV": 0.0}}, "cell 2": {"search": "234 pulls and 13 bands met 82 sites and 23 converged saddles, in 14,095 force calls, of which the last 3,792 gained little or nothing.", "barrier_eV": {"r²SCAN": 1.54, "r²SCAN+rVV10": 1.55, "PBEsol": 1.45, "HSE06": 1.5, "DD-PBE0": 1.59}, "r²SCAN": {"lowest_site": {"film's_bonds_changed": {"broken": {"Ge–Ge": 2, "Ge–Se": 1}, "made": {"Ge–Se": 4}}, "neighbours_Å": "Se 3.25, Se 3.27, Ge 3.36, Se 3.37, Se 3.51, Se 3.54, Se 3.59, Se 3.61, Ge 3.74", "guest's_Bader_charge_e": 0.8, "cell's_moment_μB": 0, "film's_strain_energy_eV": 0.27, "atoms_within_3.6_Å_of_the_guest_xyz": "Se -0.23 -1.64 -2.80; Se 1.35 2.54 1.57; Ge -0.58 -3.28 0.40; Se -2.16 2.58 -0.12; Se 0.32 1.82 -2.98; Se 3.32 -1.19 -0.25; Se -2.46 -0.65 2.54"}, "highest_top": {"distance_from_the_lowest_site_Å": 4.4, "film's_bonds_changed_since_then": {"broken": {"Ge–Se": 4}, "made": {"Ge–Ge": 1, "Ge–Se": 2}}, "neighbours_Å": "Se 2.98, Se 3.00, Se 3.26, Se 3.35, Ge 3.37, Ge 3.37, Ge 3.47, Se 3.59, Ge 3.60, Ge 3.68, Ge 3.76", "guest's_Bader_charge_e": 0.76, "cell's_moment_μB": 0, "film's_strain_energy_eV": 1.2, "atoms_within_3.6_Å_of_the_guest_xyz": "Se 1.19 -2.23 -1.58; Se -0.15 2.81 1.04; Se -0.91 -0.79 3.02; Se 0.88 1.54 -2.84; Ge -0.25 -3.36 0.12; Ge -0.78 -0.16 -3.28; Ge -0.89 1.60 2.95; Se -2.68 -2.38 -0.10"}, "hops": [{"top_eV": 0.72, "top_is": "the highest point of a pull or a band, as no saddle converged", "neighbours_at_the_top_Å": "Se 3.17, Se 3.19, Se 3.35, Se 3.50, Ge 3.50, Se 3.52, Ge 3.60, Se 3.80, Se 3.92", "next_site_eV": 0.38, "neighbours_there_Å": "Se 3.29, Ge 3.30, Se 3.32, Se 3.36, Se 3.39, Ge 3.67, Se 3.69, Se 3.74, Se 3.84, Se 3.88", "guest_moves_Å": 0.4, "film's_largest_move_Å": 1.8, "lesser_sites_passed": 1}, {"top_eV": 0.75, "neighbours_at_the_top_Å": "Se 3.29, Ge 3.31, Se 3.34, Se 3.38, Se 3.40, Ge 3.64, Se 3.67, Se 3.73, Se 3.89, Se 3.93", "next_site_eV": 0.08, "neighbours_there_Å": "Se 3.24, Se 3.27, Se 3.31, Ge 3.34, Se 3.48, Se 3.59, Ge 3.62, Se 3.67, Se 3.83, Se 3.96", "guest_moves_Å": 0.2, "film's_largest_move_Å": 2.2}, {"top_eV": 1.54, "neighbours_at_the_top_Å": "Se 2.98, Se 3.00, Se 3.26, Se 3.35, Ge 3.37, Ge 3.37, Ge 3.47, Se 3.59, Ge 3.60, Ge 3.68, Ge 3.76", "next_site_eV": 1.13, "neighbours_there_Å": "Se 2.97, Se 3.02, Se 3.29, Se 3.31, Se 3.38, Se 3.56, Ge 3.58, Ge 3.64, Se 3.66, Ge 3.86", "guest_moves_Å": 10.5, "film's_largest_move_Å": 1.0, "lesser_sites_passed": 5}], "film's_bonds_changed_at_the_end": {"broken": {"Ge–Se": 5}, "made": {"Ge–Ge": 2, "Ge–Se": 3}}, "lasting_change_in_the_film_eV": 0.05}}}, "run_times": ["further relaxations at one charge, in r²SCAN at the searches' cutoff, in our DFT code, 2 runs (105 atoms): 80 to 92 s each on one H100.", "a stretch of the search for hops, in r²SCAN at the searches' cutoff, in our DFT code, 2 runs (105 atoms): 778 to 1,768 s each on one H100.", "single points in r²SCAN, with the search for lower states, in our DFT code, 5 runs (104 to 105 atoms): 235 to 1,358 s each on 8 vCPUs (AMD EPYC 9755).", "single points in r²SCAN, then r²SCAN+rVV10, then PBEsol, with the search for lower states, in our DFT code, 4 runs (105 atoms): 473 to 748 s each on 8 vCPUs (AMD EPYC 9755).", "single points in HSE06, then DD-PBE0, with the search for lower states, in our DFT code, 4 runs (105 atoms): 46 to 53 s each on one H100.", "relaxations of the film with the guest taken out, in r²SCAN at the searches' cutoff, in our DFT code, 2 runs (104 atoms): 589 to 1,190 s each on 4 vCPUs (AMD EPYC 9755)."]}